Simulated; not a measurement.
{"formula": "TlNbTeO6", "space_group": "Ima2", "property": "spin–orbit splittings at the band edges", "method": {"name": "r²SCAN with spin–orbit coupling", "program": "dft", "known_error": "In our tests on 11 semiconductors with no atom heavier than tellurium, r²SCAN's split-off energies were typically 5% under the measured ones (in Carrier and Wei, arXiv:cond-mat/0403409), while its gaps are usually too narrow, and its spin splittings have had only one test against measurement (Sakano et al., arXiv:1205.3005)."}, "notes": ["The bands, and so the gap, were made self-consistent with spin–orbit coupling, with no atom moved.", "Coordinates of k are in the reciprocal axes of the conventional cell.", "The remaining notes are on the crystal's structure and ground state.", "In a wide-gap oxide of Ti, V, Nb, Ta, Mo or W, the gap in r²SCAN is typically 0 to 15% below the measured edge of absorption, by our tests."], "values": {"r²SCAN_gap_without_the_coupling_eV": 3.15, "r²SCAN_gap_with_the_coupling_eV": 3.15, "valence_top_at": "near k = (0, 0, 0.67)", "conduction_bottom_at": "Γ", "valence_spin_splitting_meV": 0, "conduction_spin_splitting_meV": 0, "conduction_spin_splitting_coefficient_α_eV_Å": 0.05}, "structure": {"cell": {"a": 7.218, "b": 10.221, "c": 7.446}, "sites": [["Tl", "4b", 0.25, 0.1224, 0], ["Nb", "4b", 0.25, 0.739, 0.1992], ["Te", "4a", 0, 0, 0.4255], ["O", "4b", 0.25, 0.0717, 0.4201], ["O", "4b", 0.25, 0.6818, 0.4306], ["O", "8c", 0.0554, 0.6226, 0.1088], ["O", "8c", 0.056, 0.6229, 0.7412]], "relaxed_in": "r²SCAN", "starting_structure": "a calculated one from the Materials Project"}, "ground_state": {"method": "r²SCAN", "program": "dft", "energy_above_hull_meV_per_atom": 0, "magnetic_order": "none"}, "notes_on_the_results": {"notes": ["Without the coupling, neither edge is a threefold level that lies clear of the other bands, so no split-off energy is given.", "Spins at the valence edge: the band's two branches lie within 1 meV of each other. The edge is a valley away from the k-points at which time reversal makes them meet, so it has no linear coefficient.", "Spins at the conduction edge: the band's two branches lie within 1 meV of each other. Near Γ they part by 2αk, with a linear coefficient α of 0.05 eV Å along [1 0 0], under 0.05 along [0 1 0], and next to nothing at right angles to both. The spins circle round the point at right angles to k, in Rashba's pattern. Their component along any one axis makes up at most 79% of their squared length, with each direction of k weighted by its splitting squared. Rashba's pattern makes up 91% of the spins' squared length, with the same weights."]}, "run_times": {"this_property": ["r²SCAN+SOC single point with band energies (18 atoms, 45 k-points, with a search for the band edges over many further k-points): 50 s on 16 vCPUs (Intel Xeon)."]}}